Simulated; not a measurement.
{"formula": "Ag3NpCl7", "space_group": "Cm", "property": "effective masses", "method": {"name": "r²SCAN+rVV10 without spin–orbit coupling or phonons, as the bare bands' conductivity masses, averaged over each edge's carriers at 300 K", "program": "The DFT code and BoltzTraP2 26.3.1"}, "notes": ["A carrier's mass is the harmonic mean over directions.", "The distance to the next band is the least at one k-point, among the states within 0.1 eV of the edge.", "A density-of-states mass is that of one band with both spins which would hold as many carriers.", "The moments are held in their order, which a real crystal may have lost at 300 K. Another order, even of nearly the same energy, can halve or double a heavy mass.", "In reality an actinide's 5f bands are much changed by spin–orbit coupling and by correlation, which are left out, so the figures for any edge that is made of them are only a rough guide.", "Coordinates of k are in the reciprocal axes of the conventional cell.", "The remaining notes are on the crystal's structure and ground state.", "A partly filled 5f shell has several states in r²SCAN, and a calculation can end in one that is up to 0.1 eV per atom above the lowest, with another gap and another ranking of the magnetic orders.", "The ground state's moments on neptunium are the spins alone, without the orbital moments that spin–orbit coupling brings. The real moments on neptunium, and their order, may be quite different, or they may vanish.", "r²SCAN puts the filled 5f levels of neptunium too high and the empty ones too low, so the real gap may be much wider than r²SCAN's, as it was by 1.5 to 2 eV in our tests of three dioxides.", "r²SCAN+rVV10 can choose the wrong magnetic order, or give one to a crystal that really has none."], "caution": "Some of these results are doubtful; see the notes after them.", "values": {"electron_mass_mₑ": 7.1, "electron_masses_by_direction_mₑ": {"at 6° from c": 3.9, "along b": 9.6, "at 6° from the normal to the bc plane": 17}, "electron_density_of_states_mass_mₑ": 5.4, "effective_density_of_conduction_states_at_300_K_per_cm3": 3.2e+20, "conduction_bottom_at": "zone-boundary point k = (1, 0, −0.5)", "distance_to_the_next_conduction_band_of_its_spin_eV": 0.0, "distance_to_the_conduction_bottom_of_the_other_spin_eV": 0.63, "hole_mass_mₑ": 8.7, "hole_masses_by_direction_mₑ": {"at 9° from a": 4.9, "along b": 11, "at 9° from the normal to the ab plane": 20}, "hole_density_of_states_mass_mₑ": 7.2, "effective_density_of_valence_states_at_300_K_per_cm3": 4.9e+20, "valence_top_at": "zone-boundary point k = (0, 0, 0.5)", "distance_to_the_next_valence_band_of_its_spin_eV": 0.15, "distance_to_the_valence_top_of_the_other_spin_eV": 0.04}, "structure": {"cell": {"a": 12.637, "b": 7.395, "c": 9.117, "beta": 135.59}, "sites": [["Ag", "2a", 0, 0, 0], ["Ag", "4b", 0.0474, 0.2959, 0.6432], ["Np", "2a", 0.5517, 0, 0.1485], ["Cl", "2a", 0.4461, 0, 0.7759], ["Cl", "2a", 0.6308, 0, 0.5127], ["Cl", "2a", 1.0082, 0, 0.733], ["Cl", "4b", 0.2404, 0.2438, 0.2689], ["Cl", "4b", 0.356, 0.2542, 1.0178]], "relaxed_in": "r²SCAN+rVV10", "starting_structure": "a calculated one from the Alexandria database"}, "ground_state": {"method": "r²SCAN+rVV10", "program": "dft", "energy_above_hull_meV_per_atom": 62, "magnetic_order": "ferromagnetic", "kind_of_order_is_decided_in_this_method": false}, "notes_on_the_results": {"notes": ["The gap of these bands, 1.06 eV, is well under HSE06's, 2.20, so their edges may be other states than the real ones, or have other shapes.", "The remaining notes are on the crystal's structure and ground state.", "The crystal's relaxation moved far from the starting structure.", "The magnetic order is undecided, since the lowest states are too close to rank with confidence.", "The gap depends on the order: in r²SCAN+rVV10 and on the same k-points, another state, with opposed spins and no net moment, has a gap that is 0.07 eV wider."], "on_the_method": {"known_error": "We have no test on magnets or on bands as narrow as its electrons' and holes', whose masses depend strongly on the functional, and whose real carriers often hop as small polarons."}}, "run_times": {"this_property": ["r²SCAN+rVV10 single point with band energies, 4 runs (11 atoms, 144 k-points, spin-polarised): from 2.6 min (bands at 283 k-points) to 4.5 min (bands at 320 k-points) on 16 vCPUs (Intel Xeon), summing to 14 min.", "BoltzTraP2, band interpolation and Boltzmann transport (11 atoms, 10 bands, 304 irreducible k-points): 5 s on 4 vCPUs (AMD EPYC).", "Together these used 3.7 vCPU-hours."]}}